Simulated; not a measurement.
{"formula": "BaFe(CO3)2", "space_group": "P-1", "property": "lattice thermal conductivity", "of": {"temperature_K": 300}, "method": {"name": "harmonic phonons by finite displacements in r²SCAN+U", "program": "Our DFT code for the forces and phonopy 4.13 for the interpolation, with our own scripts for the force constants and sums", "known_error": "In our tests of r²SCAN, 11 of 136 crystals with a measured structure had an imaginary mode, and in 7 crystals whose lowest mode was at 20i to 73i cm⁻¹, VASP's lay within 9 cm⁻¹ of it."}, "notes": ["Wavevectors q are in the reciprocal axes of the conventional cell.", "The remaining notes are on the crystal's structure and ground state.", "The crystal's structure is within 0.1 Å of space group R-3.", "In our tests on oxides, the gap in r²SCAN with a U missed measured ones by 0.5 eV on average, and was about as often too wide as too narrow.", "r²SCAN+U can choose the wrong magnetic order, or give one to a crystal that really has none.", "With a U, an order of the d orbitals can distort a crystal far more than it really does."], "caution": "Some of these results are doubtful; see the notes after them.", "structure": {"cell": {"a": 5.059, "b": 5.082, "c": 6.343, "alpha": 67.06, "beta": 66.76, "gamma": 60.27}, "sites": [["Ba", "1a", 0, 0, 0], ["Fe", "1h", 0.5, 0.5, 0.5], ["C", "2i", 0.2423, 0.244, 0.2795], ["O", "2i", 0.0418, 0.5645, 0.7279], ["O", "2i", 0.3447, 0.961, 0.2707], ["O", "2i", 0.4347, 0.3444, 0.2753]], "relaxed_in": "r²SCAN+U (U = 2.5 eV on Fe)", "starting_structure": "a calculated one from the Open Quantum Materials Database"}, "values": {"conductivity_W_per_m_K": null}, "ground_state": {"method": "r²SCAN+U", "program": "our DFT code", "energy_above_hull_meV_per_atom": 20, "magnetic_order": "antiferromagnetic"}, "notes_on_the_results": {"notes": ["No conductivity was calculated, since the Boltzmann equation needs every phonon to be real.", "There are imaginary modes at 8 of the 8 wavevectors that were calculated. The lowest calculated mode is 66i cm⁻¹ at q = (1/2, 0, 0). It has 76% of its kinetic energy on O and 21% on Ba. O moves furthest. So the crystal would distort at 0 K, unless zero-point motion prevents it. Heat can make such a structure stable, which harmonic phonons can't show.", "Its d or f orbitals are ordered, and how its modes split depends on which of their states the search found.", "The remaining notes are on the crystal's structure and ground state.", "The crystal's relaxation began in space group R-3m with 10 atoms in the primitive cell, and didn't keep that symmetry."]}, "run_times": {"this_property": ["Our DFT code, r²SCAN+U single point, 151 runs (spin-polarised): from 19 s (20 atoms, 96 k-points) to 1.7 min (40 atoms, 48 k-points) on 16 vCPUs, summing to 2.0 h.", "Our DFT code, PBEsol+U single point, 4 runs (20 atoms, spin-polarised): from 9 s (24 k-points, light settings) to 21 s (48 k-points) on 4 vCPUs (AMD EPYC), summing to 60 s.", "Our DFT code, PBEsol+U single point (20 atoms, 160 k-points, spin-polarised): 25 s on 16 vCPUs (AMD EPYC).", "Our DFT code, PBEsol+U search for the lowest filling of the orbitals, 2 runs (20 atoms, 18 k-points, spin-polarised, light settings): 14 to 26 s each on 4 vCPUs (AMD EPYC).", "Our DFT code, PBEsol+U relaxation (20 atoms, 48 k-points, spin-polarised, 9 steps): 32 s on 16 vCPUs (AMD EPYC).", "Our DFT code, PBEsol+U single point with band energies, 2 runs (20 atoms, 160 k-points, spin-polarised): 26 s (bands at 145 k-points) and 26 s (bands at 59 k-points) on 16 vCPUs (AMD EPYC).", "Our DFT code, PBEsol+U DFPT permittivity and Born charges with their ground state (20 atoms, 48 k-points, further k-points of its own for the field's response, spin-polarised): 64 s on 16 vCPUs (AMD EPYC).", "phonopy, phonon spectrum and thermal properties from given force constants (10 atoms): 5 s on 4 vCPUs (AMD EPYC).", "phonopy, phonon density of states from given force constants (10 atoms): 3 s on 4 vCPUs (AMD EPYC).", "Together these used 34 vCPU-hours."]}}